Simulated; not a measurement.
{"material": "amorphous SiO₂/largely crystalline HfO₂ with an oxide layer of 75% Lu and 25% Sr", "family": "dipole layers between amorphous silica and largely crystalline hafnia", "design": {"dopant": "Lu", "codopant": "Sr", "share": 25}, "added_cations_1e14_per_cm2": {"Lu": 5.44, "Sr": 1.81}, "method": "Learned potentials made this structure. NEP89 quenched the two films, and PET-MAD relaxed them, and then, with every mass set to 25 u, melted the middle of the stack at 5000 K, held it at 3200 K for 4.5 ps, cooled it to 1400 K in 9 ps and then to 100 K, and relaxed it. r²SCAN at 500 eV (PAW, Γ point, dipole correction) then relaxed it for up to 12 steps, towards 0.12 eV/Å. Atoms tagged 0 stayed where the potentials put them, and those tagged 2 moved as one body. The undoped stacks' and crystalline oxides' values were calculated beforehand in the DFT code, with the same PAW files. A threshold shift is the vacuum step of a blank, which is the same stack with a layer of HfO₂, less this stack's.", "check_against_measurements": "This method missed its check: for six elements, differences between mean shifts were 0.32 V off, where 0.25 was allowed and predicting no change gives 0.44. That supports a large change's direction, and not its size. The other quantities are unchecked. No measured shift was compared for Lu. Measured with Sr alone, in other stacks: the most negative of five caps of unknown dose (Kirsch et al., Applied Physics Letters, 2008), whose shifts were 0.25 to 0.6 V in size (Sivasubramani et al., VLSI Symposium 2007).", "limits": "There is no silicon channel, gate metal or fixed charge, and the layer was put at the interface by hand. The potentials have no explicit long-range electrostatics. PET-MAD's energies favour large dipoles more than r²SCAN's do, so it probably exaggerates differences between layers. The slab's free faces can set its gap. The melt's height is fixed by an assumed volume for each oxide, which the added thickness mostly repeats.", "note": "This is one small glass. Its step scatters from glass to glass by 0.6 to 1.2 V, depending on the layer, so only the mean of many is a prediction. A state's shares are as the DFT code divides it among the atoms, and another division would give other shares.", "zero_of_the_shifts": "The blank only adds HfO₂ to HfO₂, which should shift nothing, yet its vacuum step lies 0.26 ± 0.05 V from that of the stack with no layer, for an unknown cause. So the zero of these shifts is unsure by about that much, and those from the blank were mostly more negative than the measured ones.", "threshold_shift_of_all_cells_V": {"mean": -0.418, "standard_error": 0.079, "cells": 126, "mean_from_the_stack_with_no_layer": -0.154}, "r2SCAN": {"vacuum_step_hafnia_less_silica_eV": -0.921, "slab_gap_eV": 3.937, "highest_filled_state_shares": {"O": 0.87, "Si": 0.01, "Hf": 0.03, "Lu": 0.08, "Sr": 0.01}, "lowest_empty_state_shares": {"O": 0.39, "Si": 0.0, "Hf": 0.61, "Lu": 0.0, "Sr": 0.0}, "threshold_shift_V": -1.078, "largest_force_left_eV_per_angstrom": 0.102, "dopants": {"Lu": {"effective_coordination_number": 5.39, "oxygen_bond_angstrom": 2.219, "share_of_its_oxygens_on_Si": 0.14, "share_of_its_oxygens_on_Hf": 0.77}, "Sr": {"effective_coordination_number": 5.08, "oxygen_bond_angstrom": 2.526, "share_of_its_oxygens_on_Si": 0.55, "share_of_its_oxygens_on_Hf": 0.55}}, "Si_O_Si_bridges": 45, "oxygens_on_one_Si": 6, "O_O_bonds": 0}, "HSE06_on_that_structure": {"vacuum_step_hafnia_less_silica_eV": -1.034, "slab_gap_eV": 5.006}, "structure_from_the_learned_potentials": {"cell_angstrom": [10.5, 10.5, 29.0], "elements": "O O O O Si O O Si O O O Si O O Si O O Si O O O O O O O O O O Si O Si O Si O O Si O Si O O O O Si O Si O O Si O O Si Si Si O O Si O O O O O Si Si O Si Si O Si Si Si O O O O O O O O O O O Hf Hf O Hf Hf O O O O O O O O O O O O O Hf O Hf O Hf O O O Hf O O O O Hf O O O O O Hf O Hf O Hf Hf Hf Hf Hf Hf Hf Hf O O O Hf Hf O O Hf O O O Hf O Hf Lu Lu Lu O O Lu O O O O Lu O Lu O Sr Sr O O O", "tags": "1011110101001111001100110100100110001000100101010101011100000001010010011121111122212121112221212222221212111222111122121121111121221222222211121111111111111111111", "positions_angstrom": [[1.213, 2.015, 9.894], [8.316, 8.392, 5.527], [3.703, 5.292, 12.591], [9.184, 1.234, 13.936], [0.563, 3.168, 10.795], [6.862, 5.936, 14.127], [6.318, 6.711, 5.348], [2.814, 3.923, 12.654], [1.421, 1.264, 5.602], [5.381, 1.205, 10.754], [6.534, 1.057, 6.027], [5.37, 5.598, 6.04], [5.416, 8.98, 10.111], [4.242, 5.483, 9.939], [8.964, 7.564, 10.937], [1.793, 4.055, 11.34], [9.181, 1.003, 5.668], [1.27, 0.757, 8.899], [5.808, 1.148, 13.524], [6.523, 3.252, 12.149], [0.269, 9.429, 5.803], [5.67, 9.144, 5.835], [8.23, 7.321, 12.344], [3.314, 7.617, 8.87], [2.613, 5.385, 7.643], [5.845, 6.589, 11.82], [7.86, 4.992, 8.204], [8.038, 2.604, 7.385], [4.353, 6.169, 11.429], [3.978, 0.631, 5.803], [2.709, 4.539, 6.259], [9.143, 6.21, 10.109], [3.822, 8.515, 10.117], [3.137, 3.019, 6.556], [5.168, 0.045, 8.1], [8.206, 8.943, 8.427], [0.885, 9.96, 9.802], [0.126, 0.5, 6.186], [1.202, 4.577, 5.666], [2.591, 0.856, 7.972], [10.358, 2.605, 12.163], [9.595, 8.329, 7.848], [6.825, 8.054, 6.109], [3.522, 7.616, 11.446], [2.78, 1.459, 6.471], [3.363, 10.09, 10.08], [8.992, 4.563, 5.865], [6.772, 7.135, 13.048], [10.44, 6.802, 5.874], [3.856, 2.667, 12.497], [10.389, 5.257, 6.347], [0.163, 9.777, 11.218], [3.793, 6.082, 8.484], [10.4, 8.205, 11.402], [9.772, 3.777, 10.027], [5.439, 2.111, 12.213], [3.939, 5.173, 5.371], [8.042, 10.459, 7.862], [7.034, 8.044, 7.738], [0.086, 0.824, 7.798], [4.993, 6.322, 7.44], [9.786, 8.22, 6.233], [7.77, 4.099, 6.855], [8.232, 8.689, 10.013], [9.235, 4.966, 9.074], [4.951, 0.034, 9.736], [6.305, 4.276, 6.196], [5.329, 0.082, 6.477], [10.002, 1.092, 12.584], [7.97, 1.132, 6.75], [10.423, 5.112, 7.982], [9.291, 0.223, 11.381], [10.179, 3.284, 15.784], [9.788, 3.337, 19.875], [5.612, 6.86, 23.598], [1.812, 4.815, 17.501], [4.785, 3.316, 19.873], [9.732, 5.215, 17.937], [3.902, 0.038, 15.674], [3.851, 3.32, 16.094], [8.374, 1.608, 21.835], [1.654, 8.605, 23.224], [4.24, 10.357, 22.125], [7.3, 1.99, 18.57], [9.488, 3.358, 22.125], [3.27, 3.258, 17.946], [5.652, 5.103, 21.642], [4.411, 1.454, 17.931], [3.831, 8.608, 17.981], [9.712, 10.384, 19.99], [8.053, 6.854, 23.65], [2.802, 10.356, 23.648], [3.125, 5.107, 21.836], [7.085, 5.006, 18.178], [0.361, 6.858, 23.596], [1.808, 3.286, 19.567], [5.612, 3.356, 23.599], [0.404, 8.604, 21.639], [2.802, 3.356, 23.652], [1.653, 5.106, 23.224], [8.053, 10.356, 23.648], [6.906, 8.605, 23.225], [1.794, 1.725, 17.472], [1.654, 1.604, 23.224], [9.727, 6.803, 20.056], [0.402, 5.107, 21.638], [4.314, 6.804, 20.03], [2.9, 10.424, 17.399], [9.614, 8.416, 17.999], [3.125, 1.608, 21.835], [8.376, 8.606, 21.835], [8.373, 5.107, 21.834], [8.403, 6.703, 18.431], [10.132, 6.116, 14.981], [1.942, 6.967, 15.939], [9.746, 1.432, 17.731], [8.053, 3.358, 23.652], [5.652, 1.598, 21.642], [3.087, 6.676, 17.528], [0.402, 1.597, 21.64], [0.942, 4.837, 15.556], [4.36, 10.36, 20.091], [6.905, 1.604, 23.226], [5.247, 8.627, 19.526], [6.402, 5.695, 16.081], [0.616, 4.989, 19.399], [0.515, 1.593, 19.384], [5.609, 5.27, 19.558], [4.239, 3.357, 22.128], [5.705, 1.399, 19.49], [2.802, 6.856, 23.649], [5.653, 8.604, 21.642], [6.62, 9.964, 19.015], [9.49, 10.357, 22.123], [6.905, 5.106, 23.226], [3.125, 8.606, 21.835], [0.362, 3.358, 23.594], [4.24, 6.858, 22.125], [5.612, 10.357, 23.598], [0.361, 10.356, 23.596], [1.637, 10.227, 19.166], [0.436, 8.658, 19.555], [6.746, 7.134, 19.482], [9.49, 6.857, 22.123], [8.52, 3.384, 17.479], [7.475, 10.298, 14.361], [0.168, 1.091, 15.871], [9.198, 9.818, 15.674], [1.592, 6.992, 19.003], [5.158, 1.747, 15.614], [1.353, 9.749, 16.272], [7.074, 3.763, 15.837], [4.706, 6.73, 16.122], [0.825, 0.05, 12.554], [10.395, 8.051, 15.962], [1.915, 4.014, 13.983], [8.205, 10.44, 17.729], [6.316, 8.517, 13.744], [8.268, 3.911, 13.656], [3.862, 8.416, 14.58], [7.759, 7.07, 16.575], [4.297, 5.097, 18.088], [6.879, 0.556, 16.145]]}, "structure_after_r2SCAN": {"cell_angstrom": [10.5, 10.5, 29.0], "elements": "O O O O Si O O Si O O O Si O O Si O O Si O O O O O O O O O O Si O Si O Si O O Si O Si O O O O Si O Si O O Si O O Si Si Si O O Si O O O O O Si Si O Si Si O Si Si Si O O O O O O O O O O O Hf Hf O Hf Hf O O O O O O O O O O O O O Hf O Hf O Hf O O O Hf O O O O Hf O O O O O Hf O Hf O Hf Hf Hf Hf Hf Hf Hf Hf O O O Hf Hf O O Hf O O O Hf O Hf Lu Lu Lu O O Lu O O O O Lu O Lu O Sr Sr O O O", "tags": "1011110101001111001100110100100110001000100101010101011100000001010010011121111122212121112221212222221212111222111122121121111121221222222211121111111111111111111", "positions_angstrom": [[1.188, 1.967, 9.929], [8.316, 8.392, 5.527], [3.657, 5.174, 12.549], [8.869, 0.947, 13.602], [0.492, 3.135, 10.78], [6.66, 5.568, 13.936], [6.318, 6.711, 5.348], [2.735, 3.812, 12.594], [1.421, 1.264, 5.602], [5.343, 1.253, 10.561], [6.534, 1.057, 6.027], [5.37, 5.598, 6.04], [5.47, 8.959, 10.109], [4.153, 5.336, 9.874], [8.904, 7.516, 10.951], [1.701, 4.046, 11.301], [9.181, 1.003, 5.668], [1.27, 0.757, 8.899], [5.677, 0.887, 13.211], [6.382, 3.184, 12.044], [0.269, 9.429, 5.803], [5.67, 9.144, 5.835], [8.146, 7.273, 12.356], [3.357, 7.599, 8.909], [2.613, 5.385, 7.643], [5.907, 6.291, 11.576], [7.86, 4.992, 8.204], [8.038, 2.604, 7.385], [4.358, 5.972, 11.356], [3.978, 0.631, 5.803], [2.709, 4.539, 6.259], [9.145, 6.165, 10.143], [3.897, 8.453, 10.17], [3.137, 3.019, 6.556], [5.168, 0.045, 8.1], [8.206, 8.943, 8.427], [0.969, 9.877, 9.716], [0.126, 0.5, 6.186], [1.202, 4.577, 5.666], [2.591, 0.856, 7.972], [10.238, 2.546, 12.113], [9.595, 8.329, 7.848], [6.825, 8.054, 6.109], [3.62, 7.486, 11.458], [2.78, 1.459, 6.471], [3.388, 10.008, 10.142], [8.992, 4.563, 5.865], [6.659, 6.819, 12.931], [10.44, 6.802, 5.874], [3.745, 2.552, 12.354], [10.389, 5.257, 6.347], [0.152, 9.733, 11.078], [3.793, 6.082, 8.484], [10.34, 8.184, 11.378], [9.727, 3.718, 9.965], [5.333, 2.022, 12.06], [3.939, 5.173, 5.371], [8.042, 10.459, 7.862], [7.034, 8.044, 7.738], [0.086, 0.824, 7.798], [4.993, 6.322, 7.44], [9.786, 8.22, 6.233], [7.77, 4.099, 6.855], [8.193, 8.63, 10.004], [9.235, 4.966, 9.074], [4.935, -0.013, 9.704], [6.305, 4.276, 6.196], [5.329, 0.082, 6.477], [9.825, 1.011, 12.354], [7.97, 1.132, 6.75], [10.423, 5.112, 7.982], [9.324, 0.237, 11.005], [9.941, 2.726, 15.432], [9.493, 2.703, 19.356], [5.29, 6.164, 23.129], [1.693, 4.206, 17.239], [4.466, 2.669, 19.397], [9.598, 4.635, 17.387], [3.734, -0.492, 15.274], [3.582, 2.71, 15.75], [8.052, 0.912, 21.367], [1.332, 7.909, 22.755], [3.919, 9.661, 21.656], [7.088, 1.317, 18.234], [9.166, 2.662, 21.656], [3.058, 2.617, 17.597], [5.331, 4.407, 21.173], [4.2, 0.814, 17.517], [3.608, 7.971, 17.519], [9.404, 9.691, 19.516], [7.732, 6.158, 23.181], [2.48, 9.66, 23.18], [2.803, 4.411, 21.368], [6.998, 4.285, 17.927], [0.039, 6.162, 23.127], [1.53, 2.612, 19.198], [5.29, 2.66, 23.131], [0.082, 7.908, 21.17], [2.48, 2.66, 23.183], [1.332, 4.41, 22.755], [7.731, 9.66, 23.179], [6.584, 7.909, 22.756], [1.595, 1.102, 17.099], [1.332, 0.908, 22.755], [9.43, 6.128, 19.599], [0.08, 4.411, 21.169], [4.027, 6.094, 19.506], [2.716, 9.815, 16.958], [9.373, 7.745, 17.488], [2.803, 0.911, 21.367], [8.054, 7.909, 21.366], [8.052, 4.411, 21.365], [8.131, 6.036, 17.982], [9.763, 5.589, 14.593], [1.516, 6.375, 15.773], [9.54, 0.786, 17.301], [7.731, 2.662, 23.183], [5.33, 0.902, 21.173], [2.89, 6.036, 17.185], [0.08, 0.901, 21.171], [0.582, 4.401, 15.383], [4.085, 9.655, 19.622], [6.583, 0.908, 22.757], [5.019, 7.939, 19.068], [5.896, 5.067, 15.789], [0.365, 4.345, 18.982], [0.281, 0.923, 18.943], [5.431, 4.599, 19.137], [3.917, 2.661, 21.659], [5.468, 0.696, 19.06], [2.48, 6.16, 23.181], [5.331, 7.908, 21.173], [6.364, 9.292, 18.568], [9.169, 9.661, 21.654], [6.583, 4.41, 22.757], [2.803, 7.91, 21.366], [0.04, 2.662, 23.125], [3.918, 6.162, 21.656], [5.29, 9.661, 23.129], [0.039, 9.66, 23.127], [1.347, 9.547, 18.685], [0.168, 7.975, 19.097], [6.519, 6.439, 19.156], [9.169, 6.161, 21.654], [8.298, 2.712, 17.128], [7.264, 9.906, 13.978], [-0.012, 0.538, 15.437], [9.006, 9.334, 15.199], [1.346, 6.343, 18.689], [4.998, 1.263, 15.297], [1.194, 9.186, 15.743], [6.702, 3.18, 15.531], [4.211, 6.101, 15.554], [0.672, 0.004, 12.47], [10.181, 7.558, 15.467], [1.797, 3.837, 13.885], [8.013, 9.778, 17.345], [6.014, 8.151, 13.553], [8.152, 3.629, 13.541], [3.543, 7.922, 14.171], [7.087, 6.532, 16.384], [4.335, 4.503, 17.483], [6.707, 0.037, 15.809]]}, "run_times": ["melt and quench of 2 cells with the learned potential PET-MAD, 64 runs (163 atoms): 2,035 to 5,457 s each on 4 vCPUs (AMD EPYC, Intel Xeon).", "r²SCAN relaxation, 127 runs (163 atoms): 138 to 1,285 s each on 16 vCPUs (AMD EPYC, Intel Xeon).", "HSE06 single point, 4 runs (163 atoms): 678 to 1,212 s each on 16 vCPUs (Intel Xeon)."]}